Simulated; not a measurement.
{"formula": "Mg2Pt4AlSi3", "space_group": "P-4m2", "property": "orbital make-up of the electronic states", "method": {"name": "r²SCAN, with Löwdin's projections of the states", "program": "our DFT code", "known_error": "In our tests on 61 crystals, our DFT code and VASP agreed within 0.05 eV on a centre and 1 point on a share nine times in ten, but another choice of orbitals often changes a share by 10 to 60% of itself, and typically moves a centre by 0.1 eV, or by 0.3 for an early metal's d and 0.7 for a metal's p."}, "notes": ["Our DFT code projects the states on free atoms' orbitals, made orthogonal by Löwdin's method, and our own script averages over energy, so counts and shares are approximate.", "A shell's centre is the mean energy of the middle 80% of its filled states, over all its element's atoms, and its marks are the means around their 10% and 90% points. Its count includes its share of the bonds, so a formally empty shell has one too.", "Energies are from the Fermi level, and states are counted down to −12 eV, or −17 for Al 3p and Si 3p. A shell may have gaps between its marks, so its centre is a mean and needn't be a level. Weight in a distant band can pull a mark far out, and the centre too.", "Densities of states are of both spins, and are converged to about 5%, except beside narrow peaks and in dips. Those at the Fermi level are averaged over about 0.1 eV, so beside a steep edge they take in its tail.", "The rest of the states lies in shells that aren't named, such as most elements' outer s, or in no orbital, as between the atoms. Most metals' empty p shells aren't projected on, so their neighbours' counts and shares take in part of that weight.", "These states are calculated without spin–orbit coupling, which would split Pt 5d."], "structure": {"cell": {"a": 3.907, "c": 10.736}, "sites": [["Mg", "2g", 0, 0.5, 0.2582], ["Pt", "1a", 0, 0, 0], ["Pt", "1b", 0.5, 0.5, 0], ["Pt", "2g", 0, 0.5, 0.645], ["Al", "1c", 0.5, 0.5, 0.5], ["Si", "1d", 0, 0, 0.5], ["Si", "2g", 0, 0.5, 0.8621]], "relaxed_in": "r²SCAN", "starting_structure": "a calculated one from the Alexandria database"}, "values": {"filled_shells": {"Pt 5d": {"electrons_per_atom": 9.0, "centre_eV": -4.74, "lower_mark_eV": -7.0, "upper_mark_eV": -2.7}, "Al 3p": {"electrons_per_atom": 2.3, "centre_eV": -4.83, "lower_mark_eV": -10.1, "upper_mark_eV": -0.8}, "Si 3p": {"electrons_per_atom": 3.1, "centre_eV": -4.62, "lower_mark_eV": -7.7, "upper_mark_eV": -0.7}}, "states_at_the_fermi_level_per_eV_per_atom": 0.44, "mean_states_per_eV_per_atom_in_ranges_from_the_fermi_level": {"−1.5 to 0 eV": 0.3, "−0.3 to 0 eV": 0.4, "0 to 0.3 eV": 0.4, "0 to 1.5 eV": 0.35}, "shares_at_the_fermi_level_percent": {"Si 3p": 39, "Pt 5d": 27, "Al 3p": 8, "the rest": 26}, "states_at_the_fermi_level_per_eV_per_atom_of_its_element": {"Pt 5d": 0.3, "Al 3p": 0.35, "Si 3p": 0.58}}, "ground_state": {"method": "r²SCAN", "program": "our DFT code", "energy_above_hull_meV_per_atom": 108, "magnetic_order": "none"}, "notes_on_the_results": {"notes": ["Within 1.5 eV of the Fermi level the density of states, per eV and atom and averaged over about 0.1 eV, is highest (0.44) at the Fermi level. Within 1.5 eV of the Fermi level it is lowest (0.21) at −1.15 eV."]}, "run_times": {"this_property": ["Our DFT code, r²SCAN single point with density of states (10 atoms, 324 k-points, 1,734-point k-mesh for the density of states): 35 s on 16 vCPUs (Intel Xeon)."]}}